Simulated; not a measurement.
{"material": "amorphous Y₀.₉Nb₀.₁O₀.₉₇N₀.₄₂ on GaN", "family": "amorphous insulators on GaN and silicon carbide", "design": {"channel": "GaN", "host": "Y", "guest": "Nb", "share": 0.1, "nitrogen": 0.3}, "what": "one periodic stack of amorphous Y₀.₉Nb₀.₁O₀.₉₇N₀.₄₂ and GaN(0001), with two interfaces", "formula": "Ga120Nb4Y38H18N140O46", "method": "Quenched from the melt with the learned potential PET-MAD, and partly relaxed in r²SCAN with the channel's inner planes held. The barriers use this stack's line-up, HSE06 edges for the channel, and dielectric-dependent PBE0 edges for the vibrating glass. The channel is two mirrored halves, whose backs are capped with hydrogen and face each other across a gap.", "check_against_measurements": {"summary": "Barriers for holes were compared with 18 photoemission values from three groups, mostly of simple oxides on GaN. A change of insulator within one group's values was 0.63 eV off, against 1.03 eV for predicting no change, but among the metal oxides alone it was hardly better than predicting no change. Barriers for electrons failed the same check (1.6 eV off, no better than no change), and oxynitrides, the interface's own dipole and the other properties are unchecked.", "properties": {"barrier for holes": {"bar": "missed, with an error in a change of 0.63 eV, where 0.5 was allowed and predicting no change gives 1.03", "least_change_taken_as_resolved": "0.65 eV"}}, "failed": {"barrier for electrons": "an error in a change of 1.63 eV, against a bar of 0.50 and 1.60 for predicting no change"}}, "known_limit": "Against 12 measured cases on GaN and SiC, ten of this method's conduction edges were within about 0.8 eV, as often high as low. MgO's was about 3 eV too low, and that of an oxide of Al and Ti 1.5 eV too high. So a change in the barrier for electrons between insulators was no better than predicting none.", "caveats": ["By our own rule, a cell is partly crystallised if its cations' strongest Bragg peak is over half a perfect crystal's. Glassy ones have 0.15 to 0.4 of it, and some lie between.", "The hybrid's gaps of these glasses can miss those of real films by about 2 eV either way. Silica's is 9.9 eV against a measured 8.9 (Afanas'ev and Stesmans, 2000), and MgO's barriers on GaN are 2.3 eV for holes and 0.1 for electrons, against a measured 1.2 and 2.8 (Supardan and colleagues, 2019)."], "quench_ps": 13.8, "partly_crystallised": false, "strongest_bragg_peak_of_the_cations": 0.289, "barriers_ev": {"electrons": 1.17, "holes": -0.359}, "r2scan_gap_at_one_k_point_ev": 1.194, "largest_force_left_ev_angstrom": 0.065, "structure_from_learned_potential": {"lattice_angstrom": [[9.567, 5.524, 0.0], [-9.567, 5.524, 0.0], [0.0, 0.0, 47.685]], "sites_fractional": [["Ga", 0.0039, 0.5047, 0.5907], ["Ga", 0.1663, 0.8393, 0.5889], ["Ga", 0.9997, 0.0055, 0.5879], ["Ga", 0.1684, 0.3374, 0.5869], ["Ga", 0.3412, 0.673, 0.59], ["Ga", 0.3346, 0.1683, 0.5792], ["Ga", 0.5027, 0.4929, 0.5909], ["Ga", 0.6661, 0.8279, 0.5912], ["Ga", 0.5023, 0.0001, 0.5922], ["Ga", 0.6767, 0.3355, 0.586], ["Ga", 0.8359, 0.669, 0.59], ["Ga", 0.8315, 0.1655, 0.5807], ["N", 0.1694, 0.671, 0.5762], ["N", 0.3365, 0.0005, 0.5752], ["N", 0.1676, 0.1697, 0.5738], ["N", 0.3382, 0.5027, 0.5754], ["N", 0.5061, 0.8388, 0.5757], ["N", 0.5061, 0.3315, 0.5735], ["N", 0.6664, 0.663, 0.576], ["N", 0.8303, 0.9973, 0.5747], ["N", 0.6639, 0.1623, 0.5737], ["N", 0.8405, 0.5058, 0.5751], ["N", 0.0002, 0.8383, 0.5752], ["N", 0.9987, 0.336, 0.5749], ["Ga", 0.1675, 0.667, 0.5348], ["Ga", 0.3341, 0.9972, 0.5333], ["Ga", 0.1647, 0.1668, 0.5324], ["Ga", 0.3355, 0.5019, 0.5345], ["Ga", 0.5013, 0.8341, 0.5349], ["Ga", 0.5027, 0.3361, 0.5325], ["Ga", 0.6667, 0.6663, 0.5349], ["Ga", 0.8317, 0.9969, 0.5332], ["Ga", 0.6638, 0.1651, 0.5328], ["Ga", 0.8356, 0.5022, 0.5341], ["Ga", 0.9997, 0.833, 0.5342], ["Ga", 0.0011, 0.3359, 0.5331], ["N", 0.0, 0.5, 0.5205], ["N", 0.1667, 0.8333, 0.5205], ["N", 0.0, 0.0, 0.5205], ["N", 0.1667, 0.3333, 0.5205], ["N", 0.3333, 0.6667, 0.5205], ["N", 0.3333, 0.1667, 0.5205], ["N", 0.5, 0.5, 0.5205], ["N", 0.6667, 0.8333, 0.5205], ["N", 0.5, 0.0, 0.5205], ["N", 0.6667, 0.3333, 0.5205], ["N", 0.8333, 0.6667, 0.5205], ["N", 0.8333, 0.1667, 0.5205], ["Ga", 0.0, 0.5, 0.4795], ["Ga", 0.1667, 0.8333, 0.4795], ["Ga", 0.0, 0.0, 0.4795], ["Ga", 0.1667, 0.3333, 0.4795], ["Ga", 0.3333, 0.6667, 0.4795], ["Ga", 0.3333, 0.1667, 0.4795], ["Ga", 0.5, 0.5, 0.4795], ["Ga", 0.6667, 0.8333, 0.4795], ["Ga", 0.5, 0.0, 0.4795], ["Ga", 0.6667, 0.3333, 0.4795], ["Ga", 0.8333, 0.6667, 0.4795], ["Ga", 0.8333, 0.1667, 0.4795], ["N", 0.1667, 0.6667, 0.466], ["N", 0.3333, 1.0, 0.466], ["N", 0.1667, 0.1667, 0.466], ["N", 0.3333, 0.5, 0.466], ["N", 0.5, 0.8333, 0.466], ["N", 0.5, 0.3333, 0.466], ["N", 0.6667, 0.6667, 0.466], ["N", 0.8333, 1.0, 0.466], ["N", 0.6667, 0.1667, 0.466], ["N", 0.8333, 0.5, 0.466], ["N", 0.0, 0.8333, 0.466], ["N", 1.0, 0.3333, 0.466], ["Ga", 0.1667, 0.6667, 0.425], ["Ga", 0.3333, 1.0, 0.425], ["Ga", 0.1667, 0.1667, 0.425], ["Ga", 0.3333, 0.5, 0.425], ["Ga", 0.5, 0.8333, 0.425], ["Ga", 0.5, 0.3333, 0.425], ["Ga", 0.6667, 0.6667, 0.425], ["Ga", 0.8333, 1.0, 0.425], ["Ga", 0.6667, 0.1667, 0.425], ["Ga", 0.8333, 0.5, 0.425], ["Ga", 0.0, 0.8333, 0.425], ["Ga", 1.0, 0.3333, 0.425], ["N", 0.0, 0.5, 0.4116], ["N", 0.1667, 0.8333, 0.4116], ["N", 0.0, 0.0, 0.4116], ["N", 0.1667, 0.3333, 0.4116], ["N", 0.3333, 0.6667, 0.4116], ["N", 0.3333, 0.1667, 0.4116], ["N", 0.5, 0.5, 0.4116], ["N", 0.6667, 0.8333, 0.4116], ["N", 0.5, 0.0, 0.4116], ["N", 0.6667, 0.3333, 0.4116], ["N", 0.8333, 0.6667, 0.4116], ["N", 0.8333, 0.1667, 0.4116], ["Ga", 0.0, 0.5, 0.3705], ["Ga", 0.1667, 0.8333, 0.3705], ["Ga", 0.0, 0.0, 0.3705], ["Ga", 0.1667, 0.3333, 0.3705], ["Ga", 0.3333, 0.6667, 0.3705], ["Ga", 0.3333, 0.1667, 0.3705], ["Ga", 0.5, 0.5, 0.3705], ["Ga", 0.6667, 0.8333, 0.3705], ["Ga", 0.5, 0.0, 0.3705], ["Ga", 0.6667, 0.3333, 0.3705], ["Ga", 0.8333, 0.6667, 0.3705], ["Ga", 0.8333, 0.1667, 0.3705], ["N", 0.1667, 0.6667, 0.3571], ["N", 0.3333, 1.0, 0.3571], ["N", 0.1667, 0.1667, 0.3571], ["N", 0.3333, 0.5, 0.3571], ["N", 0.5, 0.8333, 0.3571], ["N", 0.5, 0.3333, 0.3571], ["N", 0.6667, 0.6667, 0.3571], ["N", 0.8333, 1.0, 0.3571], ["N", 0.6667, 0.1667, 0.3571], ["N", 0.8333, 0.5, 0.3571], ["N", 0.0, 0.8333, 0.3571], ["N", 1.0, 0.3333, 0.3571], ["H", 0.3333, 1.0, 0.3357], ["H", 0.1667, 0.1667, 0.3357], ["H", 0.3333, 0.5, 0.3357], ["H", 0.5, 0.8333, 0.3357], ["H", 0.6667, 0.6667, 0.3357], ["H", 0.6667, 0.1667, 0.3357], ["H", 0.8333, 0.5, 0.3357], ["H", 0.0, 0.8333, 0.3357], ["H", 1.0, 0.3333, 0.3357], ["Ga", 0.9934, 0.4991, 0.9986], ["Ga", 0.1665, 0.8372, 0.0091], ["Ga", 0.9987, 0.0053, 0.9988], ["Ga", 0.1666, 0.3358, 0.9937], ["Ga", 0.3312, 0.6776, 0.9948], ["Ga", 0.3211, 0.1534, 0.9963], ["Ga", 0.4941, 0.4981, 0.0061], ["Ga", 0.6609, 0.8317, 0.0], ["Ga", 0.5047, 0.0068, 0.9989], ["Ga", 0.6612, 0.3393, 0.9993], ["Ga", 0.8348, 0.6707, 0.0007], ["Ga", 0.8329, 0.1695, 0.0068], ["N", 0.1615, 0.6647, 0.0134], ["N", 0.3385, 0.0016, 0.0149], ["N", 0.1652, 0.1709, 0.0123], ["N", 0.3299, 0.5077, 0.0112], ["N", 0.4972, 0.8366, 0.0129], ["N", 0.4878, 0.3265, 0.0132], ["N", 0.6643, 0.6661, 0.0138], ["N", 0.8287, 0.9991, 0.0137], ["N", 0.6674, 0.1748, 0.0137], ["N", 0.8302, 0.5017, 0.0137], ["N", 0.9992, 0.8398, 0.0146], ["N", 0.0021, 0.3366, 0.0126], ["Ga", 0.1666, 0.6641, 0.0547], ["Ga", 0.3364, 0.0029, 0.0555], ["Ga", 0.1674, 0.1682, 0.053], ["Ga", 0.3304, 0.5008, 0.0535], ["Ga", 0.4986, 0.8332, 0.0536], ["Ga", 0.498, 0.3308, 0.0545], ["Ga", 0.6672, 0.6674, 0.0551], ["Ga", 0.8331, 0.9986, 0.0551], ["Ga", 0.6654, 0.1676, 0.055], ["Ga", 0.8333, 0.4998, 0.0542], ["Ga", 0.9983, 0.8345, 0.0557], ["Ga", 0.0029, 0.3354, 0.0543], ["N", 0.0, 0.5, 0.0679], ["N", 0.1667, 0.8333, 0.0679], ["N", 0.0, 0.0, 0.0679], ["N", 0.1667, 0.3333, 0.0679], ["N", 0.3333, 0.6667, 0.0679], ["N", 0.3333, 0.1667, 0.0679], ["N", 0.5, 0.5, 0.0679], ["N", 0.6667, 0.8333, 0.0679], ["N", 0.5, 0.0, 0.0679], ["N", 0.6667, 0.3333, 0.0679], ["N", 0.8333, 0.6667, 0.0679], ["N", 0.8333, 0.1667, 0.0679], ["Ga", 0.0, 0.5, 0.1089], ["Ga", 0.1667, 0.8333, 0.1089], ["Ga", 0.0, 0.0, 0.1089], ["Ga", 0.1667, 0.3333, 0.1089], ["Ga", 0.3333, 0.6667, 0.1089], ["Ga", 0.3333, 0.1667, 0.1089], ["Ga", 0.5, 0.5, 0.1089], ["Ga", 0.6667, 0.8333, 0.1089], ["Ga", 0.5, 0.0, 0.1089], ["Ga", 0.6667, 0.3333, 0.1089], ["Ga", 0.8333, 0.6667, 0.1089], ["Ga", 0.8333, 0.1667, 0.1089], ["N", 0.1667, 0.6667, 0.1224], ["N", 0.3333, 1.0, 0.1224], ["N", 0.1667, 0.1667, 0.1224], ["N", 0.3333, 0.5, 0.1224], ["N", 0.5, 0.8333, 0.1224], ["N", 0.5, 0.3333, 0.1224], ["N", 0.6667, 0.6667, 0.1224], ["N", 0.8333, 1.0, 0.1224], ["N", 0.6667, 0.1667, 0.1224], ["N", 0.8333, 0.5, 0.1224], ["N", 0.0, 0.8333, 0.1224], ["N", 1.0, 0.3333, 0.1224], ["Ga", 0.1667, 0.6667, 0.1634], ["Ga", 0.3333, 1.0, 0.1634], ["Ga", 0.1667, 0.1667, 0.1634], ["Ga", 0.3333, 0.5, 0.1634], ["Ga", 0.5, 0.8333, 0.1634], ["Ga", 0.5, 0.3333, 0.1634], ["Ga", 0.6667, 0.6667, 0.1634], ["Ga", 0.8333, 1.0, 0.1634], ["Ga", 0.6667, 0.1667, 0.1634], ["Ga", 0.8333, 0.5, 0.1634], ["Ga", 0.0, 0.8333, 0.1634], ["Ga", 1.0, 0.3333, 0.1634], ["N", 0.0, 0.5, 0.1768], ["N", 0.1667, 0.8333, 0.1768], ["N", 0.0, 0.0, 0.1768], ["N", 0.1667, 0.3333, 0.1768], ["N", 0.3333, 0.6667, 0.1768], ["N", 0.3333, 0.1667, 0.1768], ["N", 0.5, 0.5, 0.1768], ["N", 0.6667, 0.8333, 0.1768], ["N", 0.5, 0.0, 0.1768], ["N", 0.6667, 0.3333, 0.1768], ["N", 0.8333, 0.6667, 0.1768], ["N", 0.8333, 0.1667, 0.1768], ["Ga", 0.0, 0.5, 0.2179], ["Ga", 0.1667, 0.8333, 0.2179], ["Ga", 0.0, 0.0, 0.2179], ["Ga", 0.1667, 0.3333, 0.2179], ["Ga", 0.3333, 0.6667, 0.2179], ["Ga", 0.3333, 0.1667, 0.2179], ["Ga", 0.5, 0.5, 0.2179], ["Ga", 0.6667, 0.8333, 0.2179], ["Ga", 0.5, 0.0, 0.2179], ["Ga", 0.6667, 0.3333, 0.2179], ["Ga", 0.8333, 0.6667, 0.2179], ["Ga", 0.8333, 0.1667, 0.2179], ["N", 0.1667, 0.6667, 0.2313], ["N", 0.3333, 1.0, 0.2313], ["N", 0.1667, 0.1667, 0.2313], ["N", 0.3333, 0.5, 0.2313], ["N", 0.5, 0.8333, 0.2313], ["N", 0.5, 0.3333, 0.2313], ["N", 0.6667, 0.6667, 0.2313], ["N", 0.8333, 1.0, 0.2313], ["N", 0.6667, 0.1667, 0.2313], ["N", 0.8333, 0.5, 0.2313], ["N", 0.0, 0.8333, 0.2313], ["N", 1.0, 0.3333, 0.2313], ["H", 0.3333, 1.0, 0.2527], ["H", 0.1667, 0.1667, 0.2527], ["H", 0.3333, 0.5, 0.2527], ["H", 0.5, 0.8333, 0.2527], ["H", 0.6667, 0.6667, 0.2527], ["H", 0.6667, 0.1667, 0.2527], ["H", 0.8333, 0.5, 0.2527], ["H", 0.0, 0.8333, 0.2527], ["H", 1.0, 0.3333, 0.2527], ["O", 0.133, 0.8118, 0.8499], ["Y", 0.9978, 0.6904, 0.8162], ["Y", 0.911, 0.0871, 0.8776], ["O", 0.1782, 0.1759, 0.7455], ["O", 0.0707, 0.9279, 0.8028], ["O", 0.9834, 0.1426, 0.7966], ["Y", 0.051, 0.2723, 0.7589], ["O", 0.4562, 0.8883, 0.8495], ["Y", 0.2132, 0.8478, 0.9421], ["N", 0.3565, 0.6889, 0.629], ["O", 0.5916, 0.9627, 0.705], ["O", 0.8535, 0.6943, 0.9634], ["N", 0.1512, 0.2679, 0.8563], ["Y", 0.543, 0.8598, 0.6562], ["O", 0.689, 0.3271, 0.9077], ["O", 0.5005, 0.6465, 0.6775], ["O", 0.5004, 0.0143, 0.6305], ["Y", 0.5024, 0.2436, 0.6446], ["N", 0.7983, 0.9682, 0.8404], ["O", 0.88, 0.3347, 0.7733], ["N", 0.2345, 0.5376, 0.8844], ["O", 0.3048, 0.7453, 0.6878], ["O", 0.9811, 0.4949, 0.9603], ["Y", 0.2662, 0.6331, 0.7789], ["Y", 0.9454, 0.9288, 0.7185], ["O", 0.3913, 0.1261, 0.6815], ["O", 0.6973, 0.3137, 0.6232], ["N", 0.9187, 0.2941, 0.8622], ["O", 0.543, 0.0433, 0.9612], ["N", 0.6559, 0.4184, 0.6749], ["Y", 0.1565, 0.5179, 0.9337], ["O", 0.5498, 0.4274, 0.7844], ["Y", 0.4772, 0.0723, 0.8243], ["Y", 0.526, 0.8787, 0.9354], ["Y", 0.9654, 0.5154, 0.7431], ["O", 0.6398, 0.361, 0.9623], ["N", 0.3144, 0.7166, 0.9566], ["Y", 0.8188, 0.1761, 0.8161], ["N", 0.46, 0.3633, 0.7292], ["Nb", 0.1154, 0.4218, 0.8545], ["Y", 0.1968, 0.1742, 0.8195], ["O", 0.5971, 0.1793, 0.7292], ["O", 0.473, 0.673, 0.7535], ["O", 0.1652, 0.8628, 0.6277], ["Y", 0.8656, 0.9071, 0.7998], ["O", 0.7775, 0.8574, 0.7557], ["Y", 0.1922, 0.7042, 0.6479], ["Y", 0.3708, 0.3881, 0.876], ["Y", 0.8199, 0.5197, 0.9361], ["O", 0.9942, 0.0346, 0.6255], ["O", 0.693, 0.912, 0.9014], ["Y", 0.2616, 0.1931, 0.7029], ["O", 0.3644, 0.8581, 0.753], ["N", 0.2865, 0.0785, 0.9596], ["O", 0.6496, 0.82, 0.9619], ["Nb", 0.7686, 0.1612, 0.7044], ["O", 0.017, 0.5133, 0.6302], ["N", 0.6693, 0.2829, 0.8264], ["N", 0.3753, 0.1414, 0.7838], ["N", 0.1565, 0.9306, 0.722], ["Y", 0.3406, 0.5793, 0.7127], ["O", 0.3645, 0.2634, 0.9106], ["O", 0.9994, 0.978, 0.9023], ["O", 0.8424, 0.583, 0.8502], ["O", 0.7806, 0.6748, 0.8], ["O", 0.9777, 0.0046, 0.9612], ["Y", 0.2048, 0.9225, 0.7659], ["N", 0.4919, 0.4386, 0.6287], ["Y", 0.5885, 0.913, 0.7532], ["Y", 0.2636, 0.7684, 0.8765], ["O", 0.896, 0.1241, 0.7245], ["Y", 0.0008, 0.881, 0.651], ["Y", 0.6741, 0.6243, 0.6577], ["O", 0.3791, 0.9314, 0.9109], ["Y", 0.8182, 0.837, 0.9352], ["N", 0.7583, 0.5159, 0.7391], ["Nb", 0.6446, 0.3713, 0.7138], ["Y", 0.6218, 0.4843, 0.8273], ["Y", 0.1645, 0.1565, 0.9357], ["Y", 0.6523, 0.2668, 0.7752], ["O", 0.8453, 0.782, 0.6851], ["N", 0.1696, 0.3445, 0.9549], ["N", 0.8391, 0.3614, 0.706], ["Y", 0.6531, 0.6202, 0.759], ["O", 0.1516, 0.3361, 0.6246], ["O", 0.2628, 0.3532, 0.7887], ["O", 0.7831, 0.6605, 0.9084], ["O", 0.4053, 0.2764, 0.8414], ["Y", 0.4981, 0.1925, 0.9327], ["Nb", 0.368, 0.2927, 0.7658], ["Y", 0.8376, 0.3927, 0.6576], ["O", 0.2264, 0.3691, 0.6842], ["O", 0.0929, 0.6883, 0.7759], ["Y", 0.0216, 0.1977, 0.6564], ["O", 0.059, 0.0608, 0.6816], ["N", 0.6199, 0.0535, 0.7905], ["Y", 0.6002, 0.8111, 0.8603], ["N", 0.0764, 0.6921, 0.9098], ["N", 0.1616, 0.4979, 0.7442], ["O", 0.674, 0.8165, 0.6297], ["O", 0.852, 0.6817, 0.6285], ["Y", 0.3402, 0.4905, 0.6461], ["Y", 0.9637, 0.7665, 0.8826], ["Y", 0.3672, 0.949, 0.7086], ["O", 0.5377, 0.5858, 0.8543], ["O", 0.1445, 0.5429, 0.822], ["N", 0.8087, 0.1697, 0.6659], ["Y", 0.7768, 0.3744, 0.8675]]}, "structure_after_r2scan": {"lattice_angstrom": [[9.567, 5.524, 0.0], [-9.567, 5.524, 0.0], [0.0, 0.0, 47.685]], "sites_fractional": [["Ga", 0.0031, 0.5027, 0.591], ["Ga", 0.1663, 0.8367, 0.589], ["Ga", 0.0001, 0.0034, 0.5882], ["Ga", 0.1668, 0.3346, 0.588], ["Ga", 0.3411, 0.6694, 0.5905], ["Ga", 0.3356, 0.1688, 0.5806], ["Ga", 0.5023, 0.4881, 0.5912], ["Ga", 0.6658, 0.8247, 0.5916], ["Ga", 0.5026, 0.9968, 0.5921], ["Ga", 0.6767, 0.3328, 0.5865], ["Ga", 0.8347, 0.6661, 0.59], ["Ga", 0.8311, 0.1639, 0.5818], ["N", 0.1694, 0.6687, 0.5763], ["N", 0.3364, 0.9999, 0.5756], ["N", 0.1676, 0.1683, 0.5741], ["N", 0.3372, 0.4986, 0.5757], ["N", 0.506, 0.8356, 0.5758], ["N", 0.5077, 0.3296, 0.5732], ["N", 0.6655, 0.6602, 0.576], ["N", 0.8306, 0.9959, 0.5751], ["N", 0.6636, 0.1598, 0.5737], ["N", 0.84, 0.5033, 0.5751], ["N", 0.0, 0.8361, 0.5753], ["N", 0.9985, 0.3344, 0.5751], ["Ga", 0.1674, 0.6666, 0.5351], ["Ga", 0.3342, 0.9977, 0.5338], ["Ga", 0.1651, 0.167, 0.533], ["Ga", 0.3352, 0.5012, 0.5349], ["Ga", 0.5013, 0.8337, 0.5352], ["Ga", 0.5027, 0.3356, 0.5328], ["Ga", 0.6663, 0.6658, 0.5352], ["Ga", 0.8317, 0.9969, 0.5337], ["Ga", 0.6641, 0.1649, 0.5332], ["Ga", 0.8354, 0.5019, 0.5344], ["Ga", 0.9996, 0.8328, 0.5345], ["Ga", 0.001, 0.3357, 0.5336], ["N", 0.0, 0.5, 0.5205], ["N", 0.1667, 0.8333, 0.5205], ["N", 0.0, 0.0, 0.5205], ["N", 0.1667, 0.3333, 0.5205], ["N", 0.3333, 0.6667, 0.5205], ["N", 0.3333, 0.1667, 0.5205], ["N", 0.5, 0.5, 0.5205], ["N", 0.6667, 0.8333, 0.5205], ["N", 0.5, 0.0, 0.5205], ["N", 0.6667, 0.3333, 0.5205], ["N", 0.8333, 0.6667, 0.5205], ["N", 0.8333, 0.1667, 0.5205], ["Ga", 0.0, 0.5, 0.4795], ["Ga", 0.1667, 0.8333, 0.4795], ["Ga", 0.0, 0.0, 0.4795], ["Ga", 0.1667, 0.3333, 0.4795], ["Ga", 0.3333, 0.6667, 0.4795], ["Ga", 0.3333, 0.1667, 0.4795], ["Ga", 0.5, 0.5, 0.4795], ["Ga", 0.6667, 0.8333, 0.4795], ["Ga", 0.5, 0.0, 0.4795], ["Ga", 0.6667, 0.3333, 0.4795], ["Ga", 0.8333, 0.6667, 0.4795], ["Ga", 0.8333, 0.1667, 0.4795], ["N", 0.1667, 0.6667, 0.466], ["N", 0.3333, 1.0, 0.466], ["N", 0.1667, 0.1667, 0.466], ["N", 0.3333, 0.5, 0.466], ["N", 0.5, 0.8333, 0.466], ["N", 0.5, 0.3333, 0.466], ["N", 0.6667, 0.6667, 0.466], ["N", 0.8333, 1.0, 0.466], ["N", 0.6667, 0.1667, 0.466], ["N", 0.8333, 0.5, 0.466], ["N", 0.0, 0.8333, 0.466], ["N", 1.0, 0.3333, 0.466], ["Ga", 0.1667, 0.6667, 0.425], ["Ga", 0.3333, 1.0, 0.425], ["Ga", 0.1667, 0.1667, 0.425], ["Ga", 0.3333, 0.5, 0.425], ["Ga", 0.5, 0.8333, 0.425], ["Ga", 0.5, 0.3333, 0.425], ["Ga", 0.6667, 0.6667, 0.425], ["Ga", 0.8333, 1.0, 0.425], ["Ga", 0.6667, 0.1667, 0.425], ["Ga", 0.8333, 0.5, 0.425], ["Ga", 0.0, 0.8333, 0.425], ["Ga", 1.0, 0.3333, 0.425], ["N", 0.0, 0.5, 0.4116], ["N", 0.1667, 0.8333, 0.4116], ["N", 0.0, 0.0, 0.4116], ["N", 0.1667, 0.3333, 0.4116], ["N", 0.3333, 0.6667, 0.4116], ["N", 0.3333, 0.1667, 0.4116], ["N", 0.5, 0.5, 0.4116], ["N", 0.6667, 0.8333, 0.4116], ["N", 0.5, 0.0, 0.4116], ["N", 0.6667, 0.3333, 0.4116], ["N", 0.8333, 0.6667, 0.4116], ["N", 0.8333, 0.1667, 0.4116], ["Ga", 0.0, 0.5, 0.3705], ["Ga", 0.1667, 0.8333, 0.3705], ["Ga", 0.0, 0.0, 0.3705], ["Ga", 0.1667, 0.3333, 0.3705], ["Ga", 0.3333, 0.6667, 0.3705], ["Ga", 0.3333, 0.1667, 0.3705], ["Ga", 0.5, 0.5, 0.3705], ["Ga", 0.6667, 0.8333, 0.3705], ["Ga", 0.5, 0.0, 0.3705], ["Ga", 0.6667, 0.3333, 0.3705], ["Ga", 0.8333, 0.6667, 0.3705], ["Ga", 0.8333, 0.1667, 0.3705], ["N", 0.1667, 0.6667, 0.3571], ["N", 0.3333, 1.0, 0.3571], ["N", 0.1667, 0.1667, 0.3571], ["N", 0.3333, 0.5, 0.3571], ["N", 0.5, 0.8333, 0.3571], ["N", 0.5, 0.3333, 0.3571], ["N", 0.6667, 0.6667, 0.3571], ["N", 0.8333, 1.0, 0.3571], ["N", 0.6667, 0.1667, 0.3571], ["N", 0.8333, 0.5, 0.3571], ["N", 0.0, 0.8333, 0.3571], ["N", 1.0, 0.3333, 0.3571], ["H", 0.3333, 1.0, 0.3357], ["H", 0.1667, 0.1667, 0.3357], ["H", 0.3333, 0.5, 0.3357], ["H", 0.5, 0.8333, 0.3357], ["H", 0.6667, 0.6667, 0.3357], ["H", 0.6667, 0.1667, 0.3357], ["H", 0.8333, 0.5, 0.3357], ["H", 0.0, 0.8333, 0.3357], ["H", 1.0, 0.3333, 0.3357], ["Ga", 0.9973, 0.5007, 0.9984], ["Ga", 0.175, 0.8598, 0.001], ["Ga", 0.9931, 0.9993, 0.9992], ["Ga", 0.1673, 0.329, 0.9944], ["Ga", 0.3275, 0.672, 0.9948], ["Ga", 0.3185, 0.1455, 0.9984], ["Ga", 0.4945, 0.4979, 0.0057], ["Ga", 0.6601, 0.8279, 0.9999], ["Ga", 0.5049, 0.0024, 0.9994], ["Ga", 0.6618, 0.3361, 0.9994], ["Ga", 0.839, 0.6693, 0.0005], ["Ga", 0.835, 0.1696, 0.0064], ["N", 0.1624, 0.6752, 0.0113], ["N", 0.3467, 0.0045, 0.0166], ["N", 0.1626, 0.1645, 0.0128], ["N", 0.3287, 0.5035, 0.0115], ["N", 0.496, 0.8315, 0.0127], ["N", 0.4879, 0.3255, 0.0125], ["N", 0.6667, 0.6638, 0.0137], ["N", 0.8258, 0.9974, 0.0139], ["N", 0.6684, 0.1722, 0.0134], ["N", 0.8307, 0.4984, 0.0135], ["N", 0.9999, 0.8389, 0.0144], ["N", 0.0045, 0.3362, 0.0128], ["Ga", 0.1666, 0.6687, 0.0529], ["Ga", 0.3351, 0.0006, 0.0558], ["Ga", 0.1665, 0.1671, 0.0534], ["Ga", 0.3302, 0.5008, 0.0535], ["Ga", 0.4982, 0.8326, 0.0535], ["Ga", 0.4975, 0.3302, 0.0543], ["Ga", 0.6679, 0.6672, 0.0549], ["Ga", 0.8328, 0.9984, 0.055], ["Ga", 0.665, 0.1669, 0.0548], ["Ga", 0.8336, 0.4998, 0.054], ["Ga", 0.0006, 0.8344, 0.0547], ["Ga", 0.0031, 0.3357, 0.0542], ["N", 0.0, 0.5, 0.0679], ["N", 0.1667, 0.8333, 0.0679], ["N", 0.0, 0.0, 0.0679], ["N", 0.1667, 0.3333, 0.0679], ["N", 0.3333, 0.6667, 0.0679], ["N", 0.3333, 0.1667, 0.0679], ["N", 0.5, 0.5, 0.0679], ["N", 0.6667, 0.8333, 0.0679], ["N", 0.5, 0.0, 0.0679], ["N", 0.6667, 0.3333, 0.0679], ["N", 0.8333, 0.6667, 0.0679], ["N", 0.8333, 0.1667, 0.0679], ["Ga", 0.0, 0.5, 0.1089], ["Ga", 0.1667, 0.8333, 0.1089], ["Ga", 0.0, 0.0, 0.1089], ["Ga", 0.1667, 0.3333, 0.1089], ["Ga", 0.3333, 0.6667, 0.1089], ["Ga", 0.3333, 0.1667, 0.1089], ["Ga", 0.5, 0.5, 0.1089], ["Ga", 0.6667, 0.8333, 0.1089], ["Ga", 0.5, 0.0, 0.1089], ["Ga", 0.6667, 0.3333, 0.1089], ["Ga", 0.8333, 0.6667, 0.1089], ["Ga", 0.8333, 0.1667, 0.1089], ["N", 0.1667, 0.6667, 0.1224], ["N", 0.3333, 1.0, 0.1224], ["N", 0.1667, 0.1667, 0.1224], ["N", 0.3333, 0.5, 0.1224], ["N", 0.5, 0.8333, 0.1224], ["N", 0.5, 0.3333, 0.1224], ["N", 0.6667, 0.6667, 0.1224], ["N", 0.8333, 1.0, 0.1224], ["N", 0.6667, 0.1667, 0.1224], ["N", 0.8333, 0.5, 0.1224], ["N", 0.0, 0.8333, 0.1224], ["N", 1.0, 0.3333, 0.1224], ["Ga", 0.1667, 0.6667, 0.1634], ["Ga", 0.3333, 1.0, 0.1634], ["Ga", 0.1667, 0.1667, 0.1634], ["Ga", 0.3333, 0.5, 0.1634], ["Ga", 0.5, 0.8333, 0.1634], ["Ga", 0.5, 0.3333, 0.1634], ["Ga", 0.6667, 0.6667, 0.1634], ["Ga", 0.8333, 1.0, 0.1634], ["Ga", 0.6667, 0.1667, 0.1634], ["Ga", 0.8333, 0.5, 0.1634], ["Ga", 0.0, 0.8333, 0.1634], ["Ga", 1.0, 0.3333, 0.1634], ["N", 0.0, 0.5, 0.1768], ["N", 0.1667, 0.8333, 0.1768], ["N", 0.0, 0.0, 0.1768], ["N", 0.1667, 0.3333, 0.1768], ["N", 0.3333, 0.6667, 0.1768], ["N", 0.3333, 0.1667, 0.1768], ["N", 0.5, 0.5, 0.1768], ["N", 0.6667, 0.8333, 0.1768], ["N", 0.5, 0.0, 0.1768], ["N", 0.6667, 0.3333, 0.1768], ["N", 0.8333, 0.6667, 0.1768], ["N", 0.8333, 0.1667, 0.1768], ["Ga", 0.0, 0.5, 0.2179], ["Ga", 0.1667, 0.8333, 0.2179], ["Ga", 0.0, 0.0, 0.2179], ["Ga", 0.1667, 0.3333, 0.2179], ["Ga", 0.3333, 0.6667, 0.2179], ["Ga", 0.3333, 0.1667, 0.2179], ["Ga", 0.5, 0.5, 0.2179], ["Ga", 0.6667, 0.8333, 0.2179], ["Ga", 0.5, 0.0, 0.2179], ["Ga", 0.6667, 0.3333, 0.2179], ["Ga", 0.8333, 0.6667, 0.2179], ["Ga", 0.8333, 0.1667, 0.2179], ["N", 0.1667, 0.6667, 0.2313], ["N", 0.3333, 1.0, 0.2313], ["N", 0.1667, 0.1667, 0.2313], ["N", 0.3333, 0.5, 0.2313], ["N", 0.5, 0.8333, 0.2313], ["N", 0.5, 0.3333, 0.2313], ["N", 0.6667, 0.6667, 0.2313], ["N", 0.8333, 1.0, 0.2313], ["N", 0.6667, 0.1667, 0.2313], ["N", 0.8333, 0.5, 0.2313], ["N", 0.0, 0.8333, 0.2313], ["N", 1.0, 0.3333, 0.2313], ["H", 0.3333, 1.0, 0.2527], ["H", 0.1667, 0.1667, 0.2527], ["H", 0.3333, 0.5, 0.2527], ["H", 0.5, 0.8333, 0.2527], ["H", 0.6667, 0.6667, 0.2527], ["H", 0.6667, 0.1667, 0.2527], ["H", 0.8333, 0.5, 0.2527], ["H", 0.0, 0.8333, 0.2527], ["H", 1.0, 0.3333, 0.2527], ["O", 0.1241, 0.7847, 0.8496], ["Y", 0.9837, 0.6739, 0.8155], ["Y", 0.9088, 0.0585, 0.8778], ["O", 0.1818, 0.1619, 0.7454], ["O", 0.0623, 0.9015, 0.8019], ["O", 0.9853, 0.1209, 0.7977], ["Y", 0.0541, 0.2505, 0.7602], ["O", 0.4504, 0.8532, 0.8499], ["Y", 0.1948, 0.8023, 0.94], ["N", 0.3554, 0.6794, 0.6293], ["O", 0.5936, 0.9434, 0.7053], ["O", 0.8623, 0.6809, 0.9628], ["N", 0.151, 0.2295, 0.8586], ["Y", 0.5441, 0.8501, 0.6571], ["O", 0.6863, 0.3022, 0.9076], ["O", 0.5008, 0.6337, 0.6776], ["O", 0.5018, 0.0071, 0.6304], ["Y", 0.505, 0.229, 0.6453], ["N", 0.7944, 0.9374, 0.8415], ["O", 0.8749, 0.3089, 0.7743], ["N", 0.2315, 0.5038, 0.8858], ["O", 0.3079, 0.7338, 0.6876], ["O", 0.9823, 0.4786, 0.9603], ["Y", 0.2681, 0.6088, 0.7802], ["Y", 0.9485, 0.9106, 0.7193], ["O", 0.3902, 0.1056, 0.681], ["O", 0.7013, 0.3057, 0.6231], ["N", 0.9221, 0.2661, 0.8624], ["O", 0.5362, 0.0228, 0.9609], ["N", 0.6587, 0.4039, 0.675], ["Y", 0.1537, 0.4839, 0.9339], ["O", 0.5553, 0.3965, 0.785], ["Y", 0.4783, 0.0436, 0.8261], ["Y", 0.516, 0.8524, 0.9353], ["Y", 0.9637, 0.49, 0.745], ["O", 0.6372, 0.3433, 0.9619], ["N", 0.3082, 0.6878, 0.9556], ["Y", 0.8194, 0.1561, 0.8165], ["N", 0.4671, 0.3322, 0.7305], ["Nb", 0.1209, 0.3872, 0.8555], ["Y", 0.1956, 0.1414, 0.8203], ["O", 0.6044, 0.1596, 0.7292], ["O", 0.4718, 0.6485, 0.7541], ["O", 0.1638, 0.8536, 0.6276], ["Y", 0.8587, 0.8873, 0.7997], ["O", 0.7751, 0.8347, 0.7554], ["Y", 0.1931, 0.6974, 0.6483], ["Y", 0.3692, 0.3487, 0.8782], ["Y", 0.8211, 0.5026, 0.9354], ["O", 0.9989, 0.0295, 0.6259], ["O", 0.6854, 0.8813, 0.9019], ["Y", 0.2668, 0.1785, 0.7034], ["O", 0.3635, 0.8317, 0.7525], ["N", 0.2407, 0.0061, 0.9661], ["O", 0.6415, 0.7989, 0.9623], ["Nb", 0.7685, 0.1427, 0.7052], ["O", 0.015, 0.5104, 0.6303], ["N", 0.6708, 0.2543, 0.828], ["N", 0.3727, 0.1117, 0.7849], ["N", 0.1615, 0.9164, 0.7233], ["Y", 0.3385, 0.569, 0.7135], ["O", 0.3553, 0.2211, 0.9141], ["O", 0.9948, 0.9489, 0.9041], ["O", 0.8358, 0.5556, 0.8502], ["O", 0.7719, 0.6538, 0.8011], ["O", 0.9573, 0.9906, 0.9619], ["Y", 0.2053, 0.894, 0.7667], ["N", 0.4863, 0.4221, 0.6285], ["Y", 0.5894, 0.8887, 0.7532], ["Y", 0.2511, 0.7293, 0.8747], ["O", 0.896, 0.1056, 0.7252], ["Y", 0.9983, 0.8703, 0.6509], ["Y", 0.6739, 0.61, 0.6588], ["O", 0.363, 0.888, 0.9098], ["Y", 0.8096, 0.8144, 0.9353], ["N", 0.7684, 0.512, 0.7376], ["Nb", 0.6547, 0.3599, 0.7141], ["Y", 0.6154, 0.4504, 0.8286], ["Y", 0.1517, 0.1176, 0.9379], ["Y", 0.6439, 0.2327, 0.7757], ["O", 0.8468, 0.7682, 0.6849], ["N", 0.1732, 0.3174, 0.9556], ["N", 0.8411, 0.3449, 0.7069], ["Y", 0.6507, 0.595, 0.7602], ["O", 0.1468, 0.3295, 0.6256], ["O", 0.2671, 0.3239, 0.7902], ["O", 0.7738, 0.6367, 0.9085], ["O", 0.4049, 0.2416, 0.8432], ["Y", 0.5061, 0.1733, 0.933], ["Nb", 0.3691, 0.2638, 0.7667], ["Y", 0.8398, 0.3766, 0.6583], ["O", 0.2292, 0.3549, 0.6846], ["O", 0.0919, 0.6609, 0.7782], ["Y", 0.0258, 0.1869, 0.6583], ["O", 0.0615, 0.0452, 0.6823], ["N", 0.6194, 0.0245, 0.7912], ["Y", 0.5954, 0.7768, 0.8612], ["N", 0.0567, 0.6503, 0.9078], ["N", 0.1622, 0.4759, 0.7449], ["O", 0.6731, 0.8095, 0.6298], ["O", 0.8471, 0.6748, 0.6282], ["Y", 0.3399, 0.4808, 0.6469], ["Y", 0.9539, 0.7386, 0.882], ["Y", 0.3708, 0.9358, 0.7095], ["O", 0.5291, 0.5486, 0.856], ["O", 0.1632, 0.5087, 0.8231], ["N", 0.8075, 0.1528, 0.6665], ["Y", 0.7861, 0.3536, 0.8681]]}, "definitions": "The barrier for holes is the channel's valence edge less the insulator's, and that for electrons is the insulator's conduction edge less the channel's. By our own rule, the glass's valence edge passes over one filled level for every 20 anions, which in oxides usually puts it 0.2 to 0.7 eV under the highest, and with nitrogen can put it further. Its conduction edge passes over up to as many empty levels that are spread over fewer than ten atoms.", "run_times": ["r²SCAN and HSE06 on the channel's crystal (4 atoms): 11 s on 16 vCPUs (Intel Xeon).", "melt, quench and vibrations of the glass with PET-MAD, 6 runs (98 atoms): 1,819 to 2,368 s each on 4 vCPUs (AMD EPYC).", "r²SCAN relaxation of the glass in the DFT code, 6 runs (98 atoms): 148 to 951 s each on 16 vCPUs (Intel Xeon).", "levels of the glass in the DFT code, once with HSE06 and twice with dielectric-dependent PBE0, 6 runs (98 atoms): 269 to 568 s each on 16 vCPUs (Intel Xeon).", "melt and quench of the insulator on the channel with PET-MAD, 10 runs (276 atoms): 1,050 to 1,590 s each on 16 vCPUs (AMD EPYC).", "r²SCAN relaxation of the stack in the DFT code, 10 runs (366 atoms): 357 to 1,504 s each on 16 vCPUs (AMD EPYC, Intel Xeon)."]}